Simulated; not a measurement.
{"property": "core-level binding energies and their shifts (XPS)", "surface": "bare Ru(0001)", "species": "Ru(chd)(CO)3 (tricarbonyl(1,3-cyclohexadiene)ruthenium), after a reaction on the surface. It is split into C8H8O2Ru (bonded to the surface's Ru) and CO (bonded to the surface's Ru). Within the adsorbate 1 Ru–C bond opened.", "structure_from": "r²SCAN+rVV10 in our DFT code relaxed it, after a search with a learned potential. That search was for the whole adsorbate and met this product on the way, so other products may lie lower, and the barrier to it wasn't calculated. In that functional it lies at -4.82 eV from the clean slab and the free adsorbate.", "series": ["Core levels of the products of the adsorption of compounds of Ru on bare Ru(0001), changing the ligands", "Core levels of the products of the adsorption of Ru(chd)(CO)3 on the close-packed faces of bare metals, changing the metal", "Core levels of the products of the adsorption of Ru(chd)(CO)3 on the metals, nitrides and oxides that meet in selective deposition, changing the surface", "Core levels of the products of the adsorption of Ru(chd)(CO)3 on Ru(0001), changing how the surface is ended"], "slab": "The slab was cut from the bulk crystal, with 4 atomic layers. The lowest 2 are held at the bulk's places. Here its cell has 65 Ru, 9 C, 8 H and 3 O in all, on 1.01 nm², which makes 0.99 of the added species per nm².", "definition": "A binding energy is the energy that takes one electron out of that atom's core shell, with the other electrons relaxed and the nuclei held, as in the main line of an X-ray photoelectron spectrum (XPS). It counts from the Fermi level. For a shift from a gas, the clean face's work function is added. A shift is this line less the other, so that a positive one is a higher binding energy. Its initial-state part is the change in the depth of the shell's Kohn–Sham level without a hole, and its final-state part is the rest, which is negative where the hole is better screened. Satellites, multiplets and vibrations are left out.", "method": "Plane-wave PAW DFT in VASP 6.6.1, in r²SCAN, RPBE and PBEsol, all on that one structure, with a cutoff of 450 eV, real-space projectors, Gaussian smearing of 0.15 eV, a shifted 3×3 mesh, and the Coulomb kernel cut off across the vacuum. The PAW files are Ru, C, H and O. Each energy is the difference of two self-consistent total energies, with and without the hole (ΔSCF). The hole is spherical and has no spin, and the rest of the core is frozen. The runs have no spin. The electron goes to the Fermi level. Our own classical correction, for a charge and its mirror image with the calculated dipole, takes out the repulsion of the hole's periodic images. Charges are Bader's, from critic2, and count the hole's own. They're only a rough guide to a shift, since a hole makes its atom's basin swell, and the border between two atoms of one element moves easily. So a species' gain of Bader electrons overstates what the hole draws from the slab, most of all where its atom is bonded to the surface. A bond here is a distance within about 0.4 Å of the sum of two covalent radii.", "scale": "The calculation gives only differences, so each functional is made to match one measured line of each element, which no shift depends on: Ru 3d5/2 at 280 eV from the Fermi level in ruthenium (as given by the X-Ray Data Booklet); O 1s at 539.9 eV in H2O gas (as given by Ozaki et al., 2016); C 1s at 290.84 eV in CH4 gas (as given by Wang and Chong, 2025).", "known_errors": "Our lab check was on faces of metals, clean and with atoms or small molecules. r²SCAN missed 19 measured shifts of the substrate's own top atoms by 0.07 eV on average, or 20% of their mean size (RPBE by 0.06 eV and PBEsol by 0.06 eV), and by 0.1 at most, and had the right sign in 15 of the 15 of 0.2 eV or more. It missed 34 binding energies by 0.20 eV on average, or 0.05% (RPBE by 0.26 eV and PBEsol by 0.27 eV), and by 0.7 at most. In a change of those from one species or surface to another it missed by 0.29 eV, or 23% of the changes' mean size. That met our own marks. It had no case like this one, with such a species on this sort of substrate, so these values' errors may be larger. A transition metal's own line in a compound is less sure: r²SCAN missed 6 measured shifts of Ti, Cr, Fe and Co between gases by 0.45 eV on average, or 18% (HSE06 by 0.30 eV). On the molecules by which we chose the PAW files, r²SCAN's shifts differed on average from those of all-electron PySCF, whose whole core relaxes, by 0.34 eV for Ru (5%; 3 molecules; 0.07 eV in the final-state part alone), 0.03 eV for O (2%; 8 molecules; 0.05 eV in the final-state part alone) and 0.05 eV for C (1%; 10 molecules; 0.03 eV in the final-state part alone). In tests on Al, Cu or Ru, a line moved by 0.02 eV on average and 0.07 at most with the holes twice as far apart, at the same coverage (6 holes, in PBEsol); by 0.01 eV on average and 0.02 at most with a finer k-mesh (6 holes, in PBEsol); by 0.04 eV on average and 0.14 at most with a cutoff of 600 eV and exact projectors (6 holes, in r²SCAN). At the top of a tall species the holes' distance moved one by 0.11 eV. No thicker slab of a metal was tested. No shift of a surface species from a free molecule was checked against measurements, and such a one also has the error of the face's vacuum level. The lines are for this coverage, and include the field of the species in the other cells. In three PBEsol tests outside metals, a quarter of the coverage moved a line by 0.14 to 0.37 eV, or 14 to 27% of the species' change to the vacuum level. A line also depends on its structure: bonds 0.02 Å shorter moved one molecule's Hf 4f by 0.22 eV.", "not_calculated": "The lines of 1 further sort of atom in or beside the species.", "substrate": {"about": "Its own lines are of a hole in a supercell of 96 atoms of the bulk crystal, at the slab's calculated lattice. The scales' crystals have lattices of their own, so even a pure metal's line can differ a little from the one that sets its scale.", "binding_energy_eV": {"Ru 3d5/2": {"r²SCAN": 279.99, "RPBE": 280.0, "PBEsol": 279.99}}, "clean_face's_work_function_eV": {"r²SCAN": 5.05, "RPBE": 4.87, "PBEsol": 5.17}, "work_function_with_the_species_in_r²SCAN_eV": 4.48}, "lines": [{"line": "Ru 3d5/2", "atom": "Ru1", "which_is": "Ru in C8H8O2Ru, bonded to 6 C, and to 2 Ru of the surface", "atoms_like_it_with_itself": 1, "bond_lengths_ang": {"C": [2.01, 2.02, 2.18, 2.2, 2.23, 2.31], "surface Ru": [2.55, 2.6]}, "height_over_the_clean_face's_outermost_heavy_atom_ang": 2.1, "binding_energy_eV": {"r²SCAN": 280.12, "RPBE": 280.11, "PBEsol": 280.06}, "shifts": [{"from": "the substrate's own line", "eV": {"r²SCAN": 0.13, "RPBE": 0.11, "PBEsol": 0.07}, "initial-state_part_in_r²SCAN_eV": -0.21, "final-state_part_in_r²SCAN_eV": 0.34}, {"from": "free Ru(chd)(CO)3's Ru bonded to 7 C", "eV": {"r²SCAN": -2.25, "RPBE": -2.25, "PBEsol": -2.0}, "initial-state_part_in_r²SCAN_eV": 0.35, "final-state_part_in_r²SCAN_eV": -2.6}], "in_r²SCAN": {"bader_charge_without_and_with_the_hole_e": [0.52, 0.15], "species'_gain_of_bader_electrons_with_the_hole": 1.0, "correction_for_the_hole's_images_already_included_eV": 0.0}}, {"line": "O 1s", "atom": "O2", "which_is": "O in C8H8O2Ru, bonded to C, and to Ru of the surface", "atoms_like_it_with_itself": 2, "bond_lengths_ang": {"C": [1.24], "surface Ru": [2.22]}, "height_over_the_clean_face's_outermost_heavy_atom_ang": 2.2, "binding_energy_eV": {"r²SCAN": 530.7, "RPBE": 530.73, "PBEsol": 530.86}, "shifts": [{"from": "free Ru(chd)(CO)3's O bonded to C", "eV": {"r²SCAN": -3.43, "RPBE": -3.41, "PBEsol": -3.16}, "initial-state_part_in_r²SCAN_eV": -0.38, "final-state_part_in_r²SCAN_eV": -3.05}], "in_r²SCAN": {"bader_charge_without_and_with_the_hole_e": [-1.14, -0.76], "species'_gain_of_bader_electrons_with_the_hole": 0.85, "correction_for_the_hole's_images_already_included_eV": 0.0}}, {"line": "C 1s", "atom": "C3", "which_is": "C in CO, bonded to O, and to 3 Ru of the surface", "atoms_like_it_with_itself": 1, "bond_lengths_ang": {"O": [1.19], "surface Ru": [2.04, 2.07, 2.22]}, "height_over_the_clean_face's_outermost_heavy_atom_ang": 1.5, "binding_energy_eV": {"r²SCAN": 285.03, "RPBE": 284.99, "PBEsol": 285.19}, "shifts": [{"from": "free Ru(chd)(CO)3's C bonded to O and Ru", "eV": {"r²SCAN": -2.98, "RPBE": -2.88, "PBEsol": -2.67}, "initial-state_part_in_r²SCAN_eV": 0.04, "final-state_part_in_r²SCAN_eV": -3.02}], "in_r²SCAN": {"bader_charge_without_and_with_the_hole_e": [0.63, -0.05], "species'_gain_of_bader_electrons_with_the_hole": 1.16, "correction_for_the_hole's_images_already_included_eV": 0.0}}, {"line": "C 1s", "atom": "C4", "which_is": "C in C8H8O2Ru, bonded to O and Ru, and to 3 Ru of the surface", "atoms_like_it_with_itself": 2, "bond_lengths_ang": {"O": [1.24], "Ru": [2.01], "surface Ru": [2.13, 2.18, 2.37]}, "height_over_the_clean_face's_outermost_heavy_atom_ang": 1.7, "binding_energy_eV": {"r²SCAN": 285.24, "RPBE": 285.24, "PBEsol": 285.44}, "shifts": [{"from": "free Ru(chd)(CO)3's C bonded to O and Ru", "eV": {"r²SCAN": -2.76, "RPBE": -2.63, "PBEsol": -2.43}, "initial-state_part_in_r²SCAN_eV": 0.4, "final-state_part_in_r²SCAN_eV": -3.16}], "in_r²SCAN": {"bader_charge_without_and_with_the_hole_e": [0.52, -0.18], "species'_gain_of_bader_electrons_with_the_hole": 1.08, "correction_for_the_hole's_images_already_included_eV": 0.0}}, {"line": "O 1s", "atom": "O5", "which_is": "O in CO, bonded to C", "atoms_like_it_with_itself": 1, "bond_lengths_ang": {"C": [1.19]}, "height_over_the_clean_face's_outermost_heavy_atom_ang": 2.6, "binding_energy_eV": {"r²SCAN": 530.31, "RPBE": 530.33, "PBEsol": 530.42}, "shifts": [{"from": "free Ru(chd)(CO)3's O bonded to C", "eV": {"r²SCAN": -3.82, "RPBE": -3.81, "PBEsol": -3.6}, "initial-state_part_in_r²SCAN_eV": -0.65, "final-state_part_in_r²SCAN_eV": -3.17}], "in_r²SCAN": {"bader_charge_without_and_with_the_hole_e": [-1.12, -0.74], "species'_gain_of_bader_electrons_with_the_hole": 0.93, "correction_for_the_hole's_images_already_included_eV": 0.0}}, {"line": "C 1s", "atom": "C6", "which_is": "C in C8H8O2Ru, bonded to H, 2 C and Ru", "atoms_like_it_with_itself": 4, "bond_lengths_ang": {"H": [1.08], "C": [1.41, 1.51], "Ru": [2.23]}, "height_over_the_clean_face's_outermost_heavy_atom_ang": 4.1, "doubt": "The hole draws much of an electron from the slab, although it lies over 4 Å above the surface. That state may be weak in a spectrum, whose main line would then lie higher.", "binding_energy_eV": {"r²SCAN": 283.98, "RPBE": 284.03, "PBEsol": 284.12}, "shifts": [{"from": "free Ru(chd)(CO)3's C bonded to H, 2 C and Ru (the mean of 2 such atoms, at 290.13 eV in r²SCAN)", "eV": {"RPBE": -1.17, "PBEsol": -1.0}, "initial-state_part_in_r²SCAN_eV": 0.87, "final-state_part_in_r²SCAN_eV": -1.97}], "in_r²SCAN": {"bader_charge_without_and_with_the_hole_e": [-0.13, -1.15], "species'_gain_of_bader_electrons_with_the_hole": 0.87, "range_of_the_like_atoms'_initial-state_shifts_from_this_one_eV": [-0.08, 0.12], "correction_for_the_hole's_images_already_included_eV": -0.04}}, {"line": "C 1s", "atom": "C7", "which_is": "C in C8H8O2Ru, bonded to 2 H and 2 C", "atoms_like_it_with_itself": 2, "bond_lengths_ang": {"H": [1.09], "C": [1.51, 1.54]}, "height_over_the_clean_face's_outermost_heavy_atom_ang": 4.3, "doubt": "The hole draws much of an electron from the slab, although it lies over 4 Å above the surface. That state may be weak in a spectrum, whose main line would then lie higher.", "binding_energy_eV": {"r²SCAN": 284.54, "RPBE": 284.59, "PBEsol": 284.56}, "shifts": [{"from": "free Ru(chd)(CO)3's C bonded to 2 H and 2 C", "eV": {"r²SCAN": -1.01, "RPBE": -1.06, "PBEsol": -0.93}, "initial-state_part_in_r²SCAN_eV": 0.68, "final-state_part_in_r²SCAN_eV": -1.69}], "in_r²SCAN": {"bader_charge_without_and_with_the_hole_e": [0.02, -1.05], "species'_gain_of_bader_electrons_with_the_hole": 0.73, "correction_for_the_hole's_images_already_included_eV": -0.11}}, {"line": "Ru 3d5/2", "atom": "Ru8", "which_is": "surface Ru bonded to 9 Ru, and to 2 C and Ru of the species", "atoms_like_it_with_itself": 1, "bond_lengths_ang": {"Ru": "2.58 to 2.82", "species C": [2.18, 2.33], "species Ru": [2.55]}, "height_over_the_clean_face's_outermost_heavy_atom_ang": 0.0, "binding_energy_eV": {"r²SCAN": 279.81, "RPBE": 279.84, "PBEsol": 279.83}, "shifts": [{"from": "the substrate's own line", "eV": {"r²SCAN": -0.18, "RPBE": -0.16, "PBEsol": -0.16}, "initial-state_part_in_r²SCAN_eV": -0.21, "final-state_part_in_r²SCAN_eV": 0.03}], "in_r²SCAN": {"bader_charge_without_and_with_the_hole_e": [0.11, -0.2], "correction_for_the_hole's_images_already_included_eV": 0.0}}, {"line": "Ru 3d5/2", "atom": "Ru9", "which_is": "surface Ru bonded to 9 Ru, and to O and C of the species", "atoms_like_it_with_itself": 2, "bond_lengths_ang": {"Ru": "2.57 to 2.76", "species O": [2.22], "species C": [2.37]}, "height_over_the_clean_face's_outermost_heavy_atom_ang": 0.0, "binding_energy_eV": {"r²SCAN": 279.82, "RPBE": 279.82, "PBEsol": 279.84}, "shifts": [{"from": "the substrate's own line", "eV": {"r²SCAN": -0.18, "RPBE": -0.17, "PBEsol": -0.15}, "initial-state_part_in_r²SCAN_eV": -0.12, "final-state_part_in_r²SCAN_eV": -0.06}], "in_r²SCAN": {"bader_charge_without_and_with_the_hole_e": [0.18, -0.12], "correction_for_the_hole's_images_already_included_eV": 0.0}}, {"line": "Ru 3d5/2", "atom": "Ru10", "which_is": "surface Ru bonded to 9 Ru, and to 2 C of the species", "atoms_like_it_with_itself": 1, "bond_lengths_ang": {"Ru": "2.67 to 2.82", "species C": [2.04, 2.13]}, "height_over_the_clean_face's_outermost_heavy_atom_ang": 0.2, "binding_energy_eV": {"r²SCAN": 279.75, "RPBE": 279.77, "PBEsol": 279.77}, "shifts": [{"from": "the substrate's own line", "eV": {"r²SCAN": -0.24, "RPBE": -0.22, "PBEsol": -0.22}, "initial-state_part_in_r²SCAN_eV": -0.31, "final-state_part_in_r²SCAN_eV": 0.07}], "in_r²SCAN": {"bader_charge_without_and_with_the_hole_e": [0.17, -0.14], "correction_for_the_hole's_images_already_included_eV": 0.0}}, {"line": "Ru 3d5/2", "atom": "Ru11", "which_is": "surface Ru bonded to 9 Ru, and to C of the species", "atoms_like_it_with_itself": 3, "bond_lengths_ang": {"Ru": "2.61 to 2.76", "species C": [2.07]}, "height_over_the_clean_face's_outermost_heavy_atom_ang": 0.0, "binding_energy_eV": {"r²SCAN": 279.61, "RPBE": 279.63, "PBEsol": 279.63}, "shifts": [{"from": "the substrate's own line", "eV": {"r²SCAN": -0.38, "RPBE": -0.37, "PBEsol": -0.36}, "initial-state_part_in_r²SCAN_eV": -0.34, "final-state_part_in_r²SCAN_eV": -0.04}], "in_r²SCAN": {"bader_charge_without_and_with_the_hole_e": [0.08, -0.22], "correction_for_the_hole's_images_already_included_eV": 0.0}}], "agreement_of_the_functionals": {"shifts_whose_sign_they_agree_on": 11, "shifts_whose_sign_they_disagree_on": 0, "other_shifts_within_0.1_eV_of_zero_in_one_or_more": 1, "their_mean_span": "0.15 eV, or 10% of the shifts' mean size"}, "clean_face's_top_atoms'_binding_energies_in_r²SCAN_eV": ["Ru bonded to 9 Ru, 0.0 Å deep: 279.65", "Ru bonded to 12 Ru, 2.0 Å deep: 280.16"], "structure": {"about": "In Å, with z along the outward normal. The atoms with lines are numbered, and the rest of the species and the slab's nearest atoms follow.", "cell_ang": [[10.788, 0.0, 0.0], [-5.394, 9.343, 0.0], [0.0, 0.0, 22.0]], "atoms": ["Ru1 0.00 0.00 0.00", "O2 -2.25 -2.04 0.03", "C3 0.12 -3.94 -0.66", "C4 -1.28 -1.47 -0.48", "O5 -0.01 -4.18 0.50", "C6 -0.21 0.99 1.98", "C7 0.99 1.90 2.12", "Ru8 -1.36 -0.07 -2.15", "Ru9 -2.73 -2.42 -2.10", "Ru10 0.03 -2.34 -1.92", "Ru11 1.40 -4.73 -2.08", "C 2.28 1.22 1.64", "C -0.13 -0.41 2.13", "C 1.07 -1.01 1.64", "C 2.04 -0.15 1.09", "H 3.00 1.13 2.47", "H 2.78 1.84 0.88", "H 1.07 2.20 3.17", "H 0.80 2.81 1.55", "H -1.17 1.45 2.18", "H -0.96 -1.02 2.47", "H 1.14 -2.09 1.54", "H 2.87 -0.61 0.57", "C -1.18 1.56 -0.50", "O -2.16 2.14 0.00", "Ru 0.04 2.23 -2.03", "Ru -2.70 2.31 -2.13", "Ru -1.37 -4.79 -2.09", "Ru -2.66 -3.95 -4.17", "Ru -4.02 -1.62 -4.18", "Ru -2.68 0.73 -4.22", "Ru -1.32 -1.64 -4.21", "Ru 1.46 -0.09 -2.15", "Ru 2.72 -3.95 -4.20", "Ru 1.37 -6.28 -4.19", "Ru 0.04 -3.94 -4.18", "Ru 0.05 0.72 -4.21", "Ru -5.39 -2.40 -2.15", "Ru 4.07 -4.71 -2.15", "Ru -4.04 -4.76 -2.15", "Ru -4.05 -0.06 -2.16", "Ru 2.75 -2.39 -2.15", "Ru 1.38 -1.62 -4.20", "Ru 0.01 -7.10 -2.15", "Ru 4.06 -0.05 -2.16", "Ru -2.67 -7.06 -2.15"]}, "run_times": ["the ground state of a slab in VASP, in PBEsol and then RPBE and then r²SCAN (85 atoms): 1,620 s on 16 vCPUs (AMD EPYC).", "a core hole of a slab in VASP, in PBEsol and then RPBE and then r²SCAN, 11 runs (85 atoms): 1,634 to 2,530 s each on 16 vCPUs (AMD EPYC, Intel Xeon)."]}